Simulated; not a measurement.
{"formula": "CaPd2Bi2", "space_group": "P2_1/m", "property": "band gap", "method": {"name": "HSE06, without phonons or spin–orbit coupling, but for the values that name the coupling", "program": "dft", "known_error": "In our tests HSE06 closed several narrow gaps, of up to 0.3 eV, and an optical one of 0.75 eV. A zero can also be false where the real crystal has a lower symmetry."}, "caution": "The crystal's structure or ground state is in some doubt; see the notes after the results.", "values": {"band_gap_eV": 0.0, "band_gap_with_spin_orbit_eV": 0.0}, "measured": ["Measured on CaPd2Bi2 (CaBe2Ge2 type, P4/nmm): band gap 0 eV (a metal, no gap)."], "structure": {"cell": {"a": 5.141, "b": 4.648, "c": 10.676, "beta": 103.3}, "sites": [["Ca", "2e", 0.3231, 0.25, 0.2201], ["Pd", "2e", 0.3183, 0.25, 0.6305], ["Pd", "2e", 0.8291, 0.25, 0.9988], ["Bi", "2e", 0.2665, 0.25, 0.8789], ["Bi", "2e", 0.763, 0.25, 0.5227]], "relaxed_in": "r²SCAN", "starting_structure": "a guess, made by putting other elements into another crystal's structure, and relaxing or resizing it with learned potentials"}, "ground_state": {"method": "r²SCAN", "program": "dft", "energy_above_hull_meV_per_atom": 60, "band_gap_eV": 0.0, "band_gap_with_spin_orbit_eV": 0.0, "magnetic_order": "none"}, "notes_on_the_results": {"notes": ["When HSE06 is made self-consistent with spin–orbit coupling, there is still no gap.", "The remaining notes are on the crystal's structure and ground state.", "The crystal's relaxation moved far from the starting structure."]}, "run_times": {"this_property": ["HSE06 single point with band energies (10 atoms, 64 k-points, bands at 7 k-points): 38 s on 16 vCPUs (AMD EPYC).", "r²SCAN+SOC single point with band energies (10 atoms, 120 k-points, with a search for the band edges over many further k-points): 24 s on 16 vCPUs (AMD EPYC).", "HSE06+SOC single point with band energies (10 atoms, 64 k-points, bands at 3 k-points): 3.3 min on 32 vCPUs (AMD EPYC).", "Together these used 2.0 vCPU-hours."]}}